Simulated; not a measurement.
{"formula": "Nb2RuPtSn2", "space_group": "I-42d", "property": "surface energy and band edges", "of": {"face": "(0 0 1)", "terminations": ["Nb2Sn2, with RuPt at 1.55 Å beneath it as cut", "RuPt, with Nb2Sn2 at 1.55 Å beneath it as cut"]}, "method": {"name": "r²SCAN on a slab, with HSE06 for the band edges that are marked so", "program": "dft", "known_error": "In our tests on ten faces, ionisation energies were on average 0.4 eV off in HSE06 and 0.8 in r²SCAN, and up to 1.1 and 1.7 too low (MgO), and seven faces' affinities 0.3 and 0.4 eV off on average, and up to 0.9 and 1.2; the surface energy is untested."}, "notes": ["The band edges given are the crystal's own.", "The surface stress is rough: in our test on one face of a metal, it went from 0.8 to 1.9 N/m with the mesh and the thickness.", "The slab's two sides differ, so its energy and stress are their means, and any pair of numbers is in the order of the terminations.", "The slab is bare and stoichiometric. A learned potential (PET-OMat) chose its cut and starting positions, from which r²SCAN relaxed it, with its middle held. A reconstruction may have been missed.", "The values leave out spin–orbit coupling.", "The remaining notes are on the crystal's structure and ground state.", "In an intermetallic compound, boride, carbide or silicide of a transition metal, the gap in r²SCAN can be too wide as well as too narrow."], "caution": "Some of these results are doubtful; see the notes after them.", "structure": {"cell": {"a": 6.215, "c": 12.394}, "sites": [["Nb", "8d", 0.241, 0.25, 0.125], ["Ru", "4a", 0, 0, 0], ["Pt", "4b", 0, 0, 0.5], ["Sn", "8d", 0.7531, 0.25, 0.125]], "relaxed_in": "r²SCAN", "starting_structure": "a calculated one from the Open Quantum Materials Database", "slab": {"atoms": 36, "thickness_A": 18.6, "surface_cell": {"a": 6.21, "b": 6.21, "gamma": 90.0}}}, "values": {"mean_surface_energy_J_per_m2": 2.23, "ionisation_energy_eV": [4.71, 4.57], "electron_affinity_eV": [3.95, 3.81], "ionisation_energy_hse06_eV": [4.88, 4.76], "electron_affinity_hse06_eV": [3.73, 3.61], "work_function_eV": [4.19, 4.06], "mean_tensile_surface_stress_averaged_over_directions_N_per_m": 1.6, "outer_atoms_move_out_from_slab_middle_A": [{"Nb": -0.33, "Sn": 0.08}, {"Ru": -0.2, "Pt": -0.18}]}, "ground_state": {"method": "r²SCAN", "program": "dft", "energy_above_hull_meV_per_atom": 0, "magnetic_order": "none"}, "notes_on_the_results": {"notes": ["Relaxing forms new Nb–Nb bonds of 2.82 Å.", "The slab has no gap, because its faces have states of their own or charge passes between them. Moments or a larger reconstruction could open a gap and lower the energy.", "The band edges in HSE06 rest on its gap for the crystal, of 1.15 eV. In our tests on eight semiconductors of Ru or Ir, HSE06's gaps were 0.3 eV wider than measured on average, and r²SCAN's were the nearer in six.", "HSE06 was run on a mesh that is coarse for a slab with no gap, so its band edges are less sure.", "The surface stress isn't converged with thickness: a thinner slab gives 1.8 N/m.", "The cut breaks 10.4 Nb–Sn (3.10 Å), 5.2 Nb–Pt (2.72 Å), 5.2 Nb–Ru (2.66 Å), 5.2 Pt–Sn (2.70 Å) and 5.2 Ru–Sn (2.68 Å) bonds per nm², for the two new faces together.", "Another cut of this face gives 2.23 J/m², as the mean of its two sides."]}, "run_times": {"this_property": ["The learned potential PET-OMat, first guess at the structure, which DFT may not use (12 atoms): 6 s on 4 vCPUs (AMD EPYC).", "The learned potential PET-OMat, screening and relaxations of candidate slabs, 4 runs (at most 128 atoms): from 33 s (1 face) to 4.7 min (12 faces) on 16 vCPUs (AMD EPYC), summing to 7.2 min.", "r²SCAN relaxation in a fixed cell, 18 runs (cell with vacuum): from 31 s (24 atoms, 16 k-points, 9 steps) to 6.6 min (72 atoms, 20 k-points, 6 steps) on 16 vCPUs, summing to 41 min.", "r²SCAN single point, 33 runs: from 22 s (48 atoms, 8 k-points, cell with vacuum) to 7.3 min (72 atoms, 45 k-points, cell with vacuum) on 16 vCPUs, summing to 84 min.", "r²SCAN single point, 3 runs: from 51 s (24 atoms, 16 k-points, cell with vacuum) to 59 s (12 atoms, 140 k-points) on 4 vCPUs (Intel Xeon), summing to 2.8 min.", "r²SCAN single point with band energies (60 atoms, 64 k-points, bands at 20 k-points, cell with vacuum): 11 min on 16 vCPUs (Intel Xeon).", "r²SCAN single point with band energies (12 atoms, 75 k-points, bands at 1 k-point): 14 s on 4 vCPUs (Intel Xeon).", "HSE06 single point with band energies (12 atoms, 75 k-points, bands at 3 k-points): 87 s on 16 vCPUs (Intel Xeon).", "HSE06 single point, 6 runs (cell with vacuum): from 3.7 min (36 atoms, 9 k-points) to 20 min (48 atoms, 8 k-points) on 16 vCPUs (Intel Xeon), summing to 50 min.", "Together these used 52 vCPU-hours.", "These runs were for 6 cuts of its faces together."]}}